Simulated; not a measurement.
{"formula": "Ca2InBi6", "space_group": "C2/m", "property": "orbital make-up of the electronic states", "method": {"name": "r²SCAN+rVV10, with Löwdin's projections of the states", "program": "our DFT code", "known_error": "In our tests on 61 crystals, our DFT code and VASP agreed within 0.05 eV on a centre and 1 point on a share nine times in ten, but another choice of orbitals often changes a share by 10 to 60% of itself, and typically moves a centre by 0.1 eV, or by 0.3 for an early metal's d and 0.7 for a metal's p."}, "notes": ["Our DFT code projects the states on free atoms' orbitals, made orthogonal by Löwdin's method, and our own script averages over energy, so counts and shares are approximate.", "A shell's centre is the mean energy of the middle 80% of its filled states, over all its element's atoms, and its marks are the means around their 10% and 90% points. Its count includes its share of the bonds, so a formally empty shell has one too.", "Energies are from the Fermi level, and states are counted down to −17 eV. A shell may have gaps between its marks, so its centre is a mean and needn't be a level. Weight in a distant band can pull a mark far out, and the centre too.", "Densities of states are of both spins, and are converged to about 5%, except beside narrow peaks and in dips. Those at the Fermi level are averaged over about 0.1 eV, so beside a steep edge they take in its tail.", "The rest of the states lies in shells that aren't named, such as most elements' outer s, or in no orbital, as between the atoms. Most metals' empty p shells aren't projected on, so their neighbours' counts and shares take in part of that weight.", "The empty d shell of Ca is projected on for the shares, and not for the counts.", "The d shell of Ca is wide enough to take in part of the neighbours' states, so its weight at the Fermi level can be too high.", "These states are calculated without spin–orbit coupling, which would split Bi 6p and In 5p."], "values": {"filled_shells": {"In 5s": {"electrons_per_atom": 1.5, "centre_eV": -5.0, "lower_mark_eV": -7.2, "upper_mark_eV": -1.2}, "In 5p": {"electrons_per_atom": 2.0, "centre_eV": null, "lower_mark_eV": null, "upper_mark_eV": -0.7}, "Bi 6s": {"electrons_per_atom": 1.9, "centre_eV": -10.69, "lower_mark_eV": -12.2, "upper_mark_eV": -6.4}, "Bi 6p": {"electrons_per_atom": 3.4, "centre_eV": -2.32, "lower_mark_eV": -5.6, "upper_mark_eV": -0.5}}, "states_at_the_fermi_level_per_eV_per_atom": 0.43, "mean_states_per_eV_per_atom_in_ranges_from_the_fermi_level": {"−1.5 to 0 eV": 0.62, "−0.3 to 0 eV": 0.45, "0 to 0.3 eV": 0.39, "0 to 1.5 eV": 0.45}, "shares_at_the_fermi_level_percent": {"Bi 6p": 70, "Ca 3d": 14, "In 5p": 4, "Bi 6s": 4, "In 5s": 4, "the rest": 4}, "states_at_the_fermi_level_per_eV_per_atom_of_its_element": {"Ca 3d": 0.27, "In 5s": 0.15, "In 5p": 0.17, "Bi 6s": 0.026, "Bi 6p": 0.45}}, "structure": {"cell": {"a": 17.112, "b": 4.355, "c": 8.744, "beta": 121.41}, "sites": [["Ca", "4i", 0.4352, 0, 0.652], ["In", "2a", 0, 0, 0], ["Bi", "4i", 0.0965, 0, 0.6641], ["Bi", "4i", 0.2082, 0, 0.3172], ["Bi", "4i", 0.351, 0, 0.9935]], "relaxed_in": "r²SCAN+rVV10", "starting_structure": "a calculated one from the Alexandria database"}, "ground_state": {"method": "r²SCAN+rVV10", "program": "our DFT code", "energy_above_hull_meV_per_atom": 121, "magnetic_order": "none"}, "notes_on_the_results": {"notes": ["Part of In 5p lies far down, among the s bands, which pull its lower mark down to −11.3 eV, and can pull its centre too, which comes out at −3.28 eV, so neither is given as a value.", "Within 1.5 eV of the Fermi level the density of states, per eV and atom and averaged over about 0.1 eV, is highest (0.72) at −0.95 eV. Within 1.5 eV of the Fermi level it is lowest (0.34) at +0.55 eV."]}, "run_times": {"this_property": ["Our DFT code, r²SCAN+rVV10 single point with density of states, 2 runs (9 atoms, 405 k-points, 2,304-point k-mesh for the density of states): 70 to 92 s each on 16 vCPUs (AMD EPYC).", "Of these, the runs added for the analysis of the shells (methods run: r²SCAN+rVV10) used 19 vCPU-minutes.", "Of these, the runs added for the analysis of the Fermi level (methods run: r²SCAN+rVV10) used 25 vCPU-minutes.", "A calculation may also rest on runs that weren't added for it."]}}